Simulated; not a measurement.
{"formula": "La2InGa", "space_group": "P4/mmm", "property": "surface energy and work function", "of": {"face": "(1 0 0)", "termination": "half a plane of InGa, with 2 La at 1.92 Å beneath it as cut"}, "method": {"name": "r²SCAN on a slab", "program": "dft", "known_error": "In our r²SCAN tests, work functions were 0.2 eV too low on average and up to 0.7 (37 faces of 16 crystals), and five elements' mean surface energies within 21% of measurement; compounds' are untested."}, "notes": ["The surface stress is rough: in our test on one face of a metal, it went from 0.8 to 1.9 N/m with the mesh and the thickness.", "The cut leaves half of one plane on each side, and a face that ends in a whole plane can have very different values.", "The cut breaks 13.3 La–Ga (3.28 Å), 13.3 La–In (3.41 Å) and 6.7 La–La (3.85 Å) bonds per nm², for the two new faces together.", "The slab is bare and stoichiometric. A learned potential (PET-OMat) chose its cut and starting positions, from which r²SCAN relaxed it, with its middle held. A reconstruction may have been missed, and no other thickness was tried."], "structure": {"cell": {"a": 3.847, "c": 7.807}, "sites": [["La", "2g", 0, 0, 0.2641], ["In", "1c", 0.5, 0.5, 0], ["Ga", "1d", 0.5, 0.5, 0.5]], "relaxed_in": "r²SCAN", "starting_structure": "a calculated one from the Alexandria database", "slab": {"atoms": 32, "thickness_A": 15.4, "surface_cell": {"a": 3.85, "b": 15.61, "gamma": 90.0}}}, "values": {"surface_energy_J_per_m2": 1.09, "work_function_eV": 3.54, "tensile_surface_stress_averaged_over_directions_N_per_m": 0.8, "outer_atoms_move_out_from_slab_middle_A": {"In": -0.12, "Ga": -0.32}}, "ground_state": {"method": "r²SCAN", "program": "dft", "energy_above_hull_meV_per_atom": 49, "magnetic_order": "none"}, "notes_on_the_results": {"notes": ["Another cut of this face gives 1.16 J/m², as the mean of its two sides."]}, "run_times": {"this_property": ["The learned potential PET-OMat, first guess at the structure, which DFT may not use (4 atoms): 6 s on 4 vCPUs (AMD EPYC).", "The learned potential PET-OMat, screening and relaxations of candidate slabs, 3 runs (at most 112 atoms): from 26 s (1 face) to 2.5 min (14 faces) on 16 vCPUs (AMD EPYC), summing to 3.8 min.", "r²SCAN relaxation in a fixed cell, 3 runs (cell with vacuum): from 57 s (16 atoms, 50 k-points, 4 steps) to 2.1 min (32 atoms, 30 k-points, 6 steps) on 16 vCPUs (Intel Xeon), summing to 4.8 min.", "r²SCAN relaxation in a fixed cell (8 atoms, 100 k-points, cell with vacuum, 4 steps): 58 s on 4 vCPUs (Intel Xeon).", "r²SCAN single point, 4 runs: from 24 s (8 atoms, 960 k-points) to 2.1 min (32 atoms, 60 k-points, cell with vacuum) on 16 vCPUs (Intel Xeon), summing to 5.5 min.", "r²SCAN single point, 4 runs: from 31 s (4 atoms, 2,025 k-points) to 75 s (8 atoms, 1,020 k-points) on 4 vCPUs (Intel Xeon), summing to 3.7 min.", "Together these used 4.1 vCPU-hours.", "These runs were for 4 cuts of its faces together."]}}